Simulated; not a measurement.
{"formula": "YbNbO4", "space_group": "C2/c", "property": "effective masses", "method": {"name": "r²SCAN without spin–orbit coupling or phonons, as the bare bands' conductivity masses, averaged over each edge's carriers at 300 K", "program": "The DFT code and BoltzTraP2 26.3.1"}, "notes": ["A carrier's mass is the harmonic mean over directions.", "The distance to the next band is the least at one k-point, among the states within 0.1 eV of the edge.", "A density-of-states mass is that of one band with both spins which would hold as many carriers.", "Spin–orbit coupling on its heavy atoms can change the masses markedly.", "The moments are held in their order, which a real crystal may have lost at 300 K. Another order, even of nearly the same energy, can halve or double a heavy mass.", "Values are capped at 50 mₑ. A heavier mass is only rough, and the interpolation's noise can make it far too light.", "Coordinates of k are in the reciprocal axes of the conventional cell.", "The remaining notes are on the crystal's structure and ground state.", "r²SCAN binds trivalent Yb too weakly, by about 0.6 eV for each Yb atom beyond its usual error, and divalent YbCl₂ by 0.4, in our tests against measurement. It also puts Yb's filled 4f levels too high, which narrows the gap of a compound of divalent Yb or closes it.", "Beside the open 4f shell of trivalent Ce, Eu or Yb, the gap in r²SCAN usually opens at the 4f levels, and was 4 to 8 times too narrow in our tests on five oxides.", "With spin–orbit coupling a gap in r²SCAN is usually too narrow, so it needn't be nearer the real one than the gap without.", "r²SCAN can choose the wrong magnetic order, or give one to a crystal that really has none."], "caution": "Some of these results are doubtful; see the notes after them.", "structure": {"cell": {"a": 7.029, "b": 10.821, "c": 5.065, "beta": 132.15}, "sites": [["Yb", "4e", 0, 0.1279, 0.25], ["Nb", "4e", 0, 0.6099, 0.25], ["O", "8f", 0.1652, 0.2871, 0.6652], ["O", "8f", 0.2485, 0.4685, 0.2053]], "relaxed_in": "r²SCAN", "starting_structure": "a calculated one from the Materials Project"}, "values": {"electron_mass_mₑ": 39, "electron_masses_by_direction_mₑ": {"at 6° from c": 21, "at 6° from the normal to the bc plane": "over 50", "along b": "over 50"}, "electron_density_of_states_mass_mₑ": 18, "effective_density_of_conduction_states_at_300_K_per_cm3": 1.9e+21, "conduction_bottom_at": "zone-boundary point k = (0, 1, 0)", "distance_to_the_next_conduction_band_of_its_spin_eV": 0.0, "distance_to_the_conduction_bottom_of_the_other_spin_eV": 2.91, "hole_mass_mₑ": 4.1, "hole_masses_by_direction_mₑ": {"at 5° from the normal to the bc plane": 2.3, "at 5° from c": 4.5, "along b": 15}, "hole_density_of_states_mass_mₑ": 3.0, "effective_density_of_valence_states_at_300_K_per_cm3": 1.3e+20, "valence_top_at": "Γ", "distance_to_the_next_valence_band_of_its_spin_eV": 0.01, "distance_to_the_valence_top_of_the_other_spin_eV": 0.27}, "ground_state": {"method": "r²SCAN", "program": "dft", "energy_above_hull_meV_per_atom": 0, "magnetic_order": "ferromagnetic", "kind_of_order_is_decided_in_this_method": false}, "notes_on_the_results": {"notes": ["Electrons, whose edge lies at the zone-boundary point k = (0, 1, 0): 20.6 mₑ at 6° from c, 53 at 6° from the normal to the bc plane and 120 along b, with a harmonic mean of 39.5. Their density-of-states mass, that of one band with both spins which would hold as many carriers as all their valleys do, is 17.8 mₑ. At the edge's own wavevector, the next band of its spin lies 0.11 eV higher. Among the states within 0.1 eV of the edge, that vertical distance falls to zero. The other spin's edge lies about 2.91 eV higher.", "HSE06 puts the conduction bottom at Γ, so the electrons' masses may differ from these.", "The gap of these bands, 0.90 eV, is well under HSE06's, 4.53, so their edges may be other states than the real ones, or have other shapes.", "The remaining notes are on the crystal's structure and ground state.", "The magnetic order is undecided, since the lowest states are too close to rank with confidence.", "The gap depends on the order: in r²SCAN and on the same k-points, another state, with opposed spins and no net moment, has a gap that is 0.10 eV wider."], "on_the_method": {"known_error": "We have no test on magnets or on bands as narrow as its electrons' and holes', whose masses depend strongly on the functional, and whose real carriers often hop as small polarons."}}, "run_times": {"this_property": ["r²SCAN single point with band energies, 5 runs (12 atoms, 288 k-points, spin-polarised): from 43 s (bands at 114 k-points) to 61 s (bands at 301 k-points) on 16 vCPUs (AMD EPYC), summing to 4.0 min.", "BoltzTraP2, band interpolation and Boltzmann transport (12 atoms, 10 bands, 463 irreducible k-points): 21 s on 4 vCPUs (AMD EPYC).", "Together these used 66 vCPU-minutes."]}}